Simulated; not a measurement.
{"formula": "Mo5Si3", "space_group": "I4/mcm", "property": "magnetic order and moments", "units": {"net spin moment": "μB per formula unit"}, "notes": ["The measured volume is a single paper's, mostly at room temperature, and other papers' can differ from it by 1 or 2%.", "A ground state's magnetic order is among collinear orders.", "A ground state's net spin moment is of the spins alone.", "A hybrid's magnetic order is among a few collinear orders from r²SCAN's search.", "The starting structure is a measured one from the Crystallography Open Database, with 16 atoms in the primitive cell.", "Each ground state has the lowest of a few collinear magnetic orders, which needn't be the real crystal's.", "A method without structure_from relaxed the crystal itself. Its time sums all of its runs on this crystal, with any search of magnetic orders. A method with structure_from starts from that ground state, whose runs its time leaves out, and so does one with relaxed_again_from, which then relaxes the crystal by its own method. Runs on elements and free atoms, which many crystals share, are mostly left out too. Machines differ, so like runs' times can differ severalfold. K-points are counted before symmetry."], "calculated": {"the local density approximation": [{"method": "LDA", "program": "our DFT code", "values": {"magnetic order": "none", "net spin moment": 0.0}, "volume_above_measured_percent": -2.6, "vCPU_hours": 0.11, "longest_run": "Our DFT code, LDA relaxation (16 atoms, 160 k-points, 5 steps): 18 s on 4 vCPUs (AMD EPYC)"}], "GGAs": [{"method": "AM05", "program": "VASP 6.6.1", "values": {"magnetic order": "none", "net spin moment": 0.0}, "volume_above_measured_percent": -1.4}, {"method": "BLYP", "program": "our DFT code", "values": {"magnetic order": "none", "net spin moment": 0.0}, "volume_above_measured_percent": 5.9, "vCPU_hours": 0.14, "longest_run": "Our DFT code, BLYP relaxation (16 atoms, 160 k-points, 5 steps): 20 s on 4 vCPUs (AMD EPYC)"}, {"method": "PBE", "program": "VASP 6.6.1", "values": {"magnetic order": "none", "net spin moment": 0.0}, "volume_above_measured_percent": 1.7}, {"method": "PBE", "program": "our DFT code", "values": {"magnetic order": "none", "net spin moment": 0.0}, "volume_above_measured_percent": 1.7, "vCPU_hours": 0.18, "longest_run": "Our DFT code, PBE relaxation (16 atoms, 160 k-points, 5 steps): 18 s on 4 vCPUs (AMD EPYC)"}, {"method": "PBEsol", "program": "our DFT code", "values": {"magnetic order": "none", "net spin moment": 0.0}, "volume_above_measured_percent": -0.9, "vCPU_hours": 0.16, "longest_run": "Our DFT code, PBEsol relaxation (16 atoms, 160 k-points, 5 steps): 18 s on 4 vCPUs (AMD EPYC)"}, {"method": "PBEsol", "program": "VASP 6.6.1", "values": {"magnetic order": "none", "net spin moment": 0.0}, "volume_above_measured_percent": -0.8}, {"method": "revPBE", "program": "our DFT code", "values": {"magnetic order": "none", "net spin moment": 0.0}, "volume_above_measured_percent": 2.7, "vCPU_hours": 0.13, "longest_run": "Our DFT code, revPBE relaxation (16 atoms, 160 k-points, 5 steps): 15 s on 4 vCPUs (AMD EPYC)"}, {"method": "RPBE", "program": "our DFT code", "values": {"magnetic order": "none", "net spin moment": 0.0}, "volume_above_measured_percent": 3.1, "vCPU_hours": 0.13, "longest_run": "Our DFT code, RPBE relaxation (16 atoms, 160 k-points, 5 steps): 20 s on 4 vCPUs (AMD EPYC)"}], "GGAs with dispersion forces": [{"method": "BEEF-vdW", "program": "VASP 6.6.1", "values": {"magnetic order": "none", "net spin moment": 0.0}, "volume_above_measured_percent": 1.8}, {"method": "optB86b-vdW", "program": "VASP 6.6.1", "values": {"magnetic order": "none", "net spin moment": 0.0}, "volume_above_measured_percent": 0.8}, {"method": "optB88-vdW", "program": "VASP 6.6.1", "values": {"magnetic order": "none", "net spin moment": 0.0}, "volume_above_measured_percent": 2.3}, {"method": "PBE+D3", "program": "our DFT code", "values": {"magnetic order": "none", "net spin moment": 0.0}, "volume_above_measured_percent": -1.4, "vCPU_hours": 0.17, "longest_run": "Our DFT code, PBE+D3 relaxation (16 atoms, 160 k-points, 5 steps): 16 s on 4 vCPUs (AMD EPYC)"}, {"method": "rev-vdW-DF2", "program": "VASP 6.6.1", "values": {"magnetic order": "none", "net spin moment": 0.0}, "volume_above_measured_percent": 0.9}, {"method": "revPBE+D3", "program": "our DFT code", "values": {"magnetic order": "none", "net spin moment": 0.0}, "volume_above_measured_percent": -3.2, "vCPU_hours": 0.14, "longest_run": "Our DFT code, revPBE+D3 relaxation (16 atoms, 160 k-points, 5 steps): 17 s on 4 vCPUs (AMD EPYC)"}, {"method": "rVV10", "program": "VASP 6.6.1", "values": {"magnetic order": "none", "net spin moment": 0.0}, "volume_above_measured_percent": 3.5}, {"method": "vdW-DF-cx", "program": "VASP 6.6.1", "values": {"magnetic order": "none", "net spin moment": 0.0}, "volume_above_measured_percent": -0.1}, {"method": "vdW-DF2", "program": "VASP 6.6.1", "values": {"magnetic order": "none", "net spin moment": 0.0}, "volume_above_measured_percent": 7.6}, {"method": "vdW-DF3-opt2", "program": "VASP 6.6.1", "values": {"magnetic order": "none", "net spin moment": 0.0}, "volume_above_measured_percent": 0.6}], "meta-GGAs": [{"method": "LAK", "program": "VASP 6.6.1", "values": {"magnetic order": "none", "net spin moment": 0.0}, "volume_above_measured_percent": 2.9}, {"method": "MS2", "program": "VASP 6.6.1", "values": {"magnetic order": "none", "net spin moment": 0.0}, "volume_above_measured_percent": -0.3}, {"method": "OFR2", "program": "VASP 6.6.1", "values": {"magnetic order": "none", "net spin moment": 0.0}, "volume_above_measured_percent": -0.6}, {"method": "revTPSS", "program": "VASP 6.6.1", "values": {"magnetic order": "none", "net spin moment": 0.0}, "volume_above_measured_percent": -0.6}, {"method": "r²SCAN", "program": "our DFT code", "values": {"magnetic order": "none", "net spin moment": 0.0}, "volume_above_measured_percent": 0.3, "vCPU_hours": 0.35, "longest_run": "Our DFT code, r²SCAN single point (32 atoms, 80 k-points, spin-polarised, light settings): 32 s on 4 vCPUs (AMD EPYC 9R45)"}, {"method": "r²SCAN", "program": "VASP 6.6.1", "values": {"magnetic order": "none", "net spin moment": 0.0}, "volume_above_measured_percent": 0.3}, {"method": "r²SCAN", "program": "ABINIT 10.8.3", "values": {"magnetic order": "none", "net spin moment": 0.0}, "volume_above_measured_percent": 0.6}, {"method": "r²SCAN+D3", "program": "our DFT code", "values": {"magnetic order": "none", "net spin moment": 0.0}, "volume_above_measured_percent": -1.0, "vCPU_hours": 0.18, "longest_run": "Our DFT code, r²SCAN+D3 single point (16 atoms, 160 k-points, spin-polarised, light settings): 12 s on 4 vCPUs (AMD EPYC)"}, {"method": "r²SCAN+D4", "program": "our DFT code", "values": {"magnetic order": "none", "net spin moment": 0.0}, "volume_above_measured_percent": -0.4, "vCPU_hours": 0.44, "longest_run": "Our DFT code, r²SCAN+D4 single point (32 atoms, 80 k-points, spin-polarised, light settings): 20 s on 16 vCPUs (AMD EPYC)"}, {"method": "r²SCAN+rVV10", "program": "our DFT code", "values": {"magnetic order": "none", "net spin moment": 0.0}, "volume_above_measured_percent": -0.2, "vCPU_hours": 0.68, "longest_run": "Our DFT code, r²SCAN+rVV10 single point with band energies (16 atoms, 192 k-points, bands at 129 k-points): 22 s on 16 vCPUs (Intel Xeon)"}, {"method": "r²SCAN-L", "program": "VASP 6.6.1", "values": {"magnetic order": "none", "net spin moment": 0.0}, "volume_above_measured_percent": 1.0}, {"method": "SCAN", "program": "VASP 6.6.1", "values": {"magnetic order": "none", "net spin moment": 0.0}, "volume_above_measured_percent": -0.4}], "hybrid functionals": [{"method": "B3LYP", "program": "our DFT code", "values": {"magnetic order": "none", "net spin moment": 0.0}, "volume_above_measured_percent": 2.5, "vCPU_hours": 4.5, "longest_run": "Our DFT code, B3LYP relaxation (16 atoms, 81 k-points, 5 steps): 6.1 min on 16 vCPUs (AMD EPYC)"}, {"method": "HSE06", "program": "our DFT code", "values": {"magnetic order": "none", "net spin moment": 0.0}, "volume_above_measured_percent": -1.0, "vCPU_hours": 3.0, "longest_run": "Our DFT code, HSE06 relaxation (16 atoms, 81 k-points, 5 steps): 3.4 min on 16 vCPUs (AMD EPYC)"}, {"method": "HSE06", "program": "VASP 6.6.1", "qualified_as": {"magnetic order": "with moments that are too faint to trust"}, "values": {"magnetic order": "ferromagnetic", "net spin moment": 0.39}, "volume_above_measured_percent": -1.0}, {"method": "HSE06+D3", "program": "our DFT code", "values": {"magnetic order": "none", "net spin moment": 0.0}, "volume_above_measured_percent": -4.7, "vCPU_hours": 3.0, "longest_run": "Our DFT code, HSE06+D3 relaxation (16 atoms, 81 k-points, 5 steps): 3.3 min on 16 vCPUs (AMD EPYC)"}, {"method": "HSEsol", "program": "our DFT code", "values": {"magnetic order": "none", "net spin moment": 0.0}, "volume_above_measured_percent": -2.6, "vCPU_hours": 6.3, "longest_run": "Our DFT code, HSEsol relaxation (16 atoms, 81 k-points, 5 steps): 10 min on 16 vCPUs (Intel Xeon)"}, {"method": "PBE0", "program": "our DFT code", "values": {"magnetic order": "none", "net spin moment": 0.0}, "volume_above_measured_percent": -1.1, "vCPU_hours": 3.8, "longest_run": "Our DFT code, PBE0 single point (16 atoms, 81 k-points, spin-polarised): 5.3 min on 16 vCPUs (AMD EPYC)"}, {"method": "r²SCAN0", "program": "our DFT code", "qualified_as": {"magnetic order": "its energy against the other sort of order wasn't established"}, "values": {"magnetic order": "ferromagnetic", "net spin moment": 1.16}, "volume_above_measured_percent": -1.4, "vCPU_hours": 16, "longest_run": "Our DFT code, r²SCAN0 single point (16 atoms, 81 k-points, spin-polarised): 25 min on 16 vCPUs (AMD EPYC)"}, {"method": "r²SCANh", "program": "our DFT code", "values": {"magnetic order": "none", "net spin moment": 0.0}, "volume_above_measured_percent": -0.6, "vCPU_hours": 3.4, "longest_run": "Our DFT code, r²SCANh relaxation (16 atoms, 81 k-points, 6 steps): 5.0 min on 16 vCPUs (AMD EPYC)"}]}, "without_a_value": [{"methods": ["PBE+U in our DFT code"], "why": "Our set-up doesn't run it: PBE+U's Hubbard U and elements' energies were fitted to oxides, and don't hold in an alloy."}]}